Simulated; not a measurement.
{"formula": "AgGa5", "space_group": "Cmmm", "property": "plasma frequency and Fermi velocity", "method": {"name": "r²SCAN", "program": "The DFT code and BoltzTraP2 26.3.1", "known_error": "In our tests on 28 metals, its plasma frequencies missed the measured ones by 13% in the median and were mostly too high, most of all in the magnets Fe and FeSn, at 1.7 and 2.6 times the measured."}, "notes": ["BoltzTraP2 interpolated the bands from 2203 irreducible k-points. The sums over the Fermi surface are at 300 K, without spin–orbit coupling. The plasma frequency is Drude's, unscreened. All electrons are taken to have one mean free path λ, which isn't calculated. Correlations that make electrons heavier are left out."], "caution": "The crystal's structure or ground state is in some doubt; see the notes after the results.", "values": {"plasma_frequency_eV": 9.91, "rms_fermi_velocity_1e5_m_per_s": 13.9, "resistivity_times_mean_free_path_1e-16_ohm_m2": 7.23, "lowest_plasma_frequency_eV": 9.54, "highest_plasma_frequency_eV": 10.16, "resistivity_times_mean_free_path_along_best_axis_1e-16_ohm_m2": 6.86, "resistivity_times_mean_free_path_along_worst_axis_1e-16_ohm_m2": 7.76}, "structure": {"cell": {"a": 4.067, "b": 12.292, "c": 4.224}, "sites": [["Ag", "2a", 0, 0, 0], ["Ga", "2c", 0.5, 0, 0.5], ["Ga", "4i", 0, 0.3351, 0], ["Ga", "4j", 0, 0.1655, 0.5]], "relaxed_in": "r²SCAN", "starting_structure": "a calculated one from the Alexandria database"}, "ground_state": {"method": "r²SCAN", "program": "dft", "energy_above_hull_meV_per_atom": 137, "magnetic_order": "none"}, "notes_on_the_results": {"notes": ["The plasma frequency is 10.16 eV along c, 10.04 along a and 9.54 along b, with a root mean square of 9.91. On their own k-mesh, these sums have 0.34 states per eV and atom at the Fermi level.", "The resistivity times λ is 6.86 × 10⁻¹⁶ Ω m² along c, 7.12 along a and 7.76 along b, with a harmonic mean of 7.23.", "The remaining notes are on the crystal's structure and ground state.", "Another structure of this formula, one from Alexandria in space group P4/mmm, lies 10 meV per atom below the crystal."]}, "run_times": {"this_property": ["r²SCAN single point with band energies (6 atoms, 400 k-points, bands at 132 k-points): 19 s on 4 vCPUs (Intel Xeon).", "r²SCAN single point with band energies, 6 runs (6 atoms, 400 k-points): from 5 s (bands at 320 k-points) to 14 s (bands at 2,203 k-points) on 16 vCPUs (AMD EPYC), summing to 49 s.", "BoltzTraP2, band interpolation and Boltzmann transport, 4 runs (6 atoms, 5 bands): from 11 s (318 irreducible k-points) to 36 s (2,203 irreducible k-points) on 4 vCPUs (AMD EPYC), summing to 72 s.", "Together these used 19 vCPU-minutes."]}}